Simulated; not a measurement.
{"formula": "Ba3In2PuO9", "space_group": "P-3m1", "property": "effective masses", "method": {"name": "r²SCAN without spin–orbit coupling or phonons, as the bare bands' conductivity masses, averaged over each edge's carriers at 300 K", "program": "The DFT code and BoltzTraP2 26.3.1"}, "notes": ["A carrier's mass is the harmonic mean over directions.", "The distance to the next band is the least at one k-point, among the states within 0.1 eV of the edge.", "The masses are averaged over magnetic domains.", "The moments are held in their order, which a real crystal may have lost at 300 K. Another order, even of nearly the same energy, can halve or double a heavy mass.", "Values are capped at 50 mₑ. A heavier mass is only rough, and the interpolation's noise can make it far too light.", "In reality an actinide's 5f bands are much changed by spin–orbit coupling and by correlation, which are left out, so the figures for any edge that is made of them are only a rough guide.", "The remaining notes are on the crystal's structure and ground state.", "A partly filled 5f shell has several states in r²SCAN, and a calculation can end in one that is up to 0.1 eV per atom above the lowest, with another gap and another ranking of the magnetic orders.", "r²SCAN puts the filled 5f levels of plutonium too high and the empty ones too low, so the real gap may be much wider than r²SCAN's, as it was by 1.5 to 2 eV in our tests of three dioxides.", "With spin–orbit coupling a gap in r²SCAN is usually too narrow, so it needn't be nearer the real one than the gap without.", "r²SCAN can choose the wrong magnetic order, or give one to a crystal that really has none."], "caution": "Some of these results are doubtful; see the notes after them.", "values": {"electron_mass_mₑ": 20, "electron_masses_by_direction_mₑ": {"in the ab plane": 20, "along c": 20}, "electron_density_of_states_mass_mₑ": 13, "effective_density_of_conduction_states_at_300_K_per_cm3": 1.2e+21, "distance_to_the_next_conduction_band_of_its_spin_eV": 0.0, "hole_mass_mₑ": 17, "hole_masses_by_direction_mₑ": {"in the ab plane": 11, "along c": "over 50"}, "hole_density_of_states_mass_mₑ": 11, "effective_density_of_valence_states_at_300_K_per_cm3": 8.7e+20, "distance_to_the_next_valence_band_of_its_spin_eV": 0.45}, "structure": {"cell": {"a": 5.99, "c": 7.39}, "sites": [["Ba", "1a", 0, 0, 0], ["Ba", "2d", "1/3", "2/3", 0.3063], ["In", "2d", "1/3", "2/3", 0.8391], ["Pu", "1b", 0, 0, 0.5], ["O", "3e", 0.5, 0, 0], ["O", "6i", 0.1619, 0.8381, 0.6616]], "relaxed_in": "r²SCAN", "starting_structure": "a calculated one from the Alexandria database"}, "ground_state": {"method": "r²SCAN", "program": "dft", "energy_above_hull_meV_per_atom": 0, "magnetic_order": "antiferromagnetic"}, "notes_on_the_results": {"notes": ["Holes: 11.4 mₑ in the ab plane and 200 along c, with a harmonic mean of 16.6. Their density-of-states mass, with all bands and valleys, is 10.7 mₑ. At the edge's own wavevector, the next band of its spin lies 0.45 eV lower. Among the states within 0.1 eV of the edge, that vertical distance is no smaller.", "The gap of these bands, 0.88 eV, is well under HSE06's, 2.35, so their edges may be other states than the real ones, or have other shapes.", "The magnetic cell is twice as large as the crystal's primitive cell. That folds the bands, so the next band can be the same one, brought from another wavevector.", "A check of the slopes at some points suggests that the interpolation makes the electrons about 11% too heavy.", "The remaining notes are on the crystal's structure and ground state.", "The ground state's moments on plutonium are the spins alone, without the orbital moments that spin–orbit coupling brings. The real moments on plutonium, and their order, may be quite different, or they may vanish."], "on_the_method": {"known_error": "We have no test on magnets or on bands as narrow as its electrons' and holes', whose masses depend strongly on the functional, and whose real carriers often hop as small polarons."}}, "run_times": {"this_property": ["r²SCAN single point with band energies, 6 runs (30 atoms, 120 k-points, spin-polarised): from 3.4 min (bands at 39 k-points) to 11 min (bands at 320 k-points) on 16 vCPUs, summing to 35 min.", "BoltzTraP2, band interpolation and Boltzmann transport (30 atoms, 12 bands, 254 irreducible k-points): 8 s on 4 vCPUs (Intel Xeon).", "Together these used 9.3 vCPU-hours."]}}